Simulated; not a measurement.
{"formula": "KAuF6", "space_group": "R-3m", "property": "lattice thermal conductivity", "of": {"temperature_K": 300}, "method": {"name": "harmonic phonons by finite displacements in r²SCAN", "program": "Our DFT code for the forces and phonopy 4.13 for the interpolation, with our own scripts for the force constants and sums", "known_error": "In our tests of r²SCAN, 11 of 136 crystals with a measured structure had an imaginary mode, and in 7 crystals whose lowest mode was at 20i to 73i cm⁻¹, VASP's lay within 9 cm⁻¹ of it."}, "notes": ["The values leave out spin–orbit coupling.", "The remaining notes are on the crystal's structure and ground state.", "A real form can lie above another if it is made at high pressure or temperature. DFT can also misrank two forms, as r²SCAN puts rutile above anatase, and hcp Co above bcc.", "In our tests on compounds of Rh, Ir, Pd, Pt or Au with oxygen or a halogen, the gap in r²SCAN was typically 30 to 50% narrower than HSE06's, which may itself be too wide."], "caution": "Some of these results are doubtful; see the notes after them.", "values": {"conductivity_W_per_m_K": null}, "structure": {"cell": {"a": 7.596, "c": 7.254}, "sites": [["K", "3a", 0, 0, 0], ["Au", "3b", 0, 0, 0.5], ["F", "18h", 0.1157, 0.8843, 0.659]], "relaxed_in": "r²SCAN", "starting_structure": "a measured one from the Crystallography Open Database"}, "ground_state": {"method": "r²SCAN", "program": "our DFT code", "energy_above_hull_meV_per_atom": 6, "magnetic_order": "none"}, "notes_on_the_results": {"notes": ["No conductivity was calculated, since the Boltzmann equation needs every phonon to be real.", "There are imaginary modes at 1 of the 6 wavevectors that were calculated. The lowest calculated mode is 49i cm⁻¹ at Γ. It has 100% of its kinetic energy on F, and moves the atoms mostly perpendicular to c. F moves furthest. So the crystal would distort at 0 K, unless zero-point motion prevents it. Heat can make such a structure stable, which harmonic phonons can't show.", "The remaining notes are on the crystal's structure and ground state.", "The crystal lies 6 meV per atom above another structure of this formula, one from our own calculations in space group R-3."]}, "run_times": {"this_property": ["Our DFT code, r²SCAN single point, 28 runs: from 7 s (8 atoms, 128 k-points) to 25 s (16 atoms, 64 k-points) on 4 vCPUs (AMD EPYC), summing to 9.2 min.", "Our DFT code, r²SCAN single point, 10 runs (32 atoms, 32 k-points): 10 to 20 s each on 16 vCPUs (AMD EPYC), summing to 2.8 min.", "Our DFT code, r²SCAN DFPT permittivity and Born charges with their ground state (8 atoms, 128 k-points, further k-points of its own for the field's response): 11 s on 16 vCPUs (AMD EPYC).", "phonopy, phonon spectrum and thermal properties from given force constants (8 atoms): 2 s on 4 vCPUs (AMD EPYC).", "phonopy, phonon density of states from given force constants (8 atoms): 2 s on 4 vCPUs (AMD EPYC).", "Together these used 85 vCPU-minutes."]}}